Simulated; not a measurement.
{"formula": "Rb2ZnSi2O6", "space_group": "C222_1", "property": "spin–orbit splittings at the band edges", "method": {"name": "r²SCAN with spin–orbit coupling", "program": "dft", "known_error": "In our tests on 11 semiconductors with no atom heavier than tellurium, r²SCAN's split-off energies were typically 5% under the measured ones (in Carrier and Wei, arXiv:cond-mat/0403409), while its gaps are usually too narrow, and its spin splittings have had only one test against measurement (Sakano et al., arXiv:1205.3005)."}, "notes": ["The bands, and so the gap, were made self-consistent with spin–orbit coupling, with no atom moved.", "Coordinates of k are in the reciprocal axes of the conventional cell.", "The remaining notes are on the crystal's structure and ground state.", "The gap in r²SCAN is typically 20 to 30% too narrow, by our tests."], "values": {"r²SCAN_gap_without_the_coupling_eV": 4.69, "r²SCAN_gap_with_the_coupling_eV": 4.69, "valence_top_at": "zone-boundary point k = (0, 1, 0)", "conduction_bottom_at": "Γ", "valence_spin_splitting_meV": 0, "valence_spin_splitting_coefficient_α_eV_Å": "under 0.05", "conduction_spin_splitting_meV": 0, "conduction_spin_splitting_coefficient_α_eV_Å": "under 0.05"}, "structure": {"cell": {"a": 6.571, "b": 9.616, "c": 10.51}, "sites": [["Rb", "8c", 0.1107, 0.172, 0.4211], ["Zn", "4b", 0, 0.8121, 0.25], ["Si", "8c", 0.1493, 0.4787, 0.6381], ["O", "4a", 0.4746, 0, 0], ["O", "4b", 0, 0.4574, 0.25], ["O", "8c", 0.1467, 0.0707, 0.8679], ["O", "8c", 0.1868, 0.3154, 0.6619]], "relaxed_in": "r²SCAN", "starting_structure": "a guess, made by putting other elements into another crystal's structure, and relaxing or resizing it with learned potentials"}, "ground_state": {"method": "r²SCAN", "program": "dft", "energy_above_hull_meV_per_atom": 0, "magnetic_order": "none"}, "notes_on_the_results": {"notes": ["Without the coupling, neither edge is a threefold level that lies clear of the other bands, so no split-off energy is given.", "Spins at the valence edge: the band's two branches lie within 1 meV of each other. Near the zone-boundary point k = (0, 1, 0) they have no splitting that is linear in k, or one with a coefficient under 0.05 eV Å. The fit gives about 0.014, which is too small to be resolved here.", "Spins at the conduction edge: the band's two branches lie within 1 meV of each other. Near Γ they have no splitting that is linear in k, or one with a coefficient under 0.05 eV Å."]}, "run_times": {"this_property": ["r²SCAN+SOC single point with band energies (22 atoms, 32 k-points, with a search for the band edges over many further k-points): 60 s on 16 vCPUs (AMD EPYC)."]}}